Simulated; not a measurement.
{"formula": "Ca3Ti2O7", "space_group": "Cmc2_1", "property": "elastic stiffness", "method": {"name": "r²SCAN, from the stresses under strains of about 1% with the atoms relaxed, at 0 K", "program": "dft", "known_error": "In our tests of r²SCAN on semiconductors and insulators without moments, the bulk modulus was typically 6% from the measured one (167 crystals), and the shear modulus 4%, mostly too high (57)."}, "notes": ["The constants are the independent ones, in Voigt's notation, with x along a and y in the plane of a and b.", "The first three moduli are a polycrystal's, as Hill's means of Reuss's and Voigt's bounds, and they give the sound speeds and the Debye temperature. The hydrostatic bulk modulus is a single crystal's, in the limit of zero pressure. The minimum conductivity is Cahill's estimate of what vibrations alone would carry in the same solid fully disordered, at high temperature, and isn't the crystal's.", "An elastically stable crystal can still have unstable vibrations.", "The remaining notes are on the crystal's structure and ground state.", "The gap in r²SCAN is typically 20 to 30% too narrow, by our tests."], "values": {"bulk_modulus_GPa": 156, "shear_modulus_GPa": 78.5, "young_modulus_GPa": 202, "poisson_ratio": 0.28, "elastically_stable": true, "elastic_constants_GPa": {"C11": 263, "C12": 127, "C13": 118, "C22": 249, "C23": 96.5, "C33": 224, "C44": 83.7, "C55": 90.8, "C66": 92.2}, "density_g_per_cm3": 3.81, "hydrostatic_bulk_modulus_GPa": 155, "bulk_modulus_bounds_GPa": [155, 157], "shear_modulus_bounds_GPa": [77.4, 79.6], "universal_anisotropy_index": 0.16, "bulk_over_shear_modulus": 1.99, "young_moduli_along_x_y_z_GPa": [173, 178, 163], "linear_compressibilities_along_x_y_z_per_TPa": [1.53, 2.18, 2.73], "longitudinal_sound_speed_km_per_s": 8.27, "transverse_sound_speed_km_per_s": 4.54, "mean_sound_speed_km_per_s": 5.06, "debye_temperature_K": 660, "minimum_lattice_thermal_conductivity_W_per_m_K": 1.9}, "measured": ["Measured: density 3.75 g/cm³ (annealed at 1200 C)."], "structure": {"cell": {"a": 19.387, "b": 5.406, "c": 5.451}, "sites": [["Ca", "4a", 0, 0.2463, 0], ["Ca", "8b", 0.1876, 0.2415, 0.076], ["Ti", "8b", 0.0996, 0.2499, 0.5438], ["O", "4a", 0, 0.3214, 0.5517], ["O", "8b", 0.0843, 0.0388, 0.2446], ["O", "8b", 0.1121, 0.4601, 0.8241], ["O", "8b", 0.1976, 0.1862, 0.5164]], "relaxed_in": "r²SCAN", "starting_structure": "a calculated one from the Materials Project"}, "ground_state": {"method": "r²SCAN", "program": "dft", "energy_above_hull_meV_per_atom": 11, "magnetic_order": "none"}, "run_times": {"this_property": ["r²SCAN relaxation in a fixed cell for the elastic constants, 7 runs (24 atoms, 72 k-points): from 42 s (7 steps) to 92 s (8 steps) on 16 vCPUs, summing to 7.9 min."]}}